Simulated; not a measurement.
{"formula": "IrAs3O9", "space_group": "P-1", "property": "relaxed structure and formation energy", "method": {"name": "r²SCAN", "program": "dft", "known_error": "On oxides and halides in our tests, it missed measured formation enthalpies by 0.07 eV per atom and volumes by 1% on average. Its competing phases and elements may have used any of our builds. Put on one zero, their energies agreed within 0.13 meV per atom in nine of ten, but about one magnetic run in fifty ended in another state."}, "notes": ["A learned potential took the relaxation's first steps, and DFT finished it. No distortion of lower symmetry was looked for, except any that an order of spins or orbitals brings, so the crystal may be unstable against one.", "The values with spin–orbit coupling rest on a further run, with no atom moved. All the others leave it out.", "The hull is built from a list of measured and predicted phases of these elements, in the same method. Most of those were relaxed by a learned potential and then loosely by DFT, which in a few left the potential's cell as it was.", "In our tests the cohesive energies of 22 transition metals missed by 0.4 eV per atom on average, and a compound carries its elements' errors in proportion.", "A label such as Ir1 counts that element's sites, in the structure's order.", "The formation energy is relative to fcc Ir, black As (not its usual form) and O₂ molecules.", "Our list of phases has no other structure of this formula, so none was compared.", "In our tests on compounds of Rh, Ir, Pd, Pt or Au with oxygen or a halogen, the gap in r²SCAN was typically 30 to 50% narrower than HSE06's, which may itself be too wide.", "With spin–orbit coupling a gap in r²SCAN is usually too narrow, so it needn't be nearer the real one than the gap without."], "structure": {"cell": {"a": 5.227, "b": 7.507, "c": 10.478, "alpha": 96.95, "beta": 93.08, "gamma": 92.76}, "sites": [["Ir", "1a", 0, 0, 0], ["Ir", "1g", 0, 0.5, 0.5], ["As", "2i", 0.2212, 0.3113, 0.2286], ["As", "2i", 0.4679, 0.036, 0.8201], ["As", "2i", 0.4982, 0.3387, 0.6356], ["O", "2i", 0.0715, 0.2596, 0.0845], ["O", "2i", 0.079, 0.2932, 0.3651], ["O", "2i", 0.1594, 0.069, 0.8384], ["O", "2i", 0.1834, 0.3643, 0.6313], ["O", "2i", 0.3262, 0.8846, 0.057], ["O", "2i", 0.3374, 0.6485, 0.4953], ["O", "2i", 0.3541, 0.5286, 0.2276], ["O", "2i", 0.4522, 0.8733, 0.3198], ["O", "2i", 0.4988, 0.1891, 0.2342]], "relaxed_in": "r²SCAN", "before_relaxation": {"source": "a guess, made by putting other elements into another crystal's structure, and relaxing or resizing it with learned potentials", "space_group": "P-1", "cell": {"a": 5.283, "b": 7.517, "c": 10.671, "alpha": 96.88, "beta": 92.71, "gamma": 92.48}, "sites": [["Ir", "1a", 0, 0, 0], ["Ir", "1g", 0, 0.5, 0.5], ["As", "2i", 0.2249, 0.3024, 0.2332], ["As", "2i", 0.4699, 0.0439, 0.8236], ["As", "2i", 0.4952, 0.3475, 0.6386], ["O", "2i", 0.0713, 0.2514, 0.0932], ["O", "2i", 0.0827, 0.2913, 0.3687], ["O", "2i", 0.1645, 0.0762, 0.846], ["O", "2i", 0.1826, 0.3738, 0.6329], ["O", "2i", 0.3252, 0.8832, 0.0555], ["O", "2i", 0.3364, 0.6448, 0.4896], ["O", "2i", 0.3623, 0.5168, 0.2284], ["O", "2i", 0.4557, 0.8614, 0.3131], ["O", "2i", 0.4988, 0.1786, 0.2384]]}}, "values": {"formation_energy_eV_per_atom": -1.079, "energy_above_hull_meV_per_atom": 77, "cohesive_energy_eV_per_atom": 4.26, "band_gap_eV": 1.39, "gap_is_direct": false, "least_direct_gap_eV": 1.46, "density_g_per_cm3": 4.58, "volume_Å3_per_atom": 15.65, "magnetic_order": "none", "formation_energy_with_spin_orbit_eV_per_atom": -1.085, "band_gap_with_spin_orbit_eV": 1.23, "least_direct_gap_with_spin_orbit_eV": 1.32, "dimensions_of_bonding": 3, "is_polar": false, "nearest_neighbours_Å": {"As–O": 1.66, "Ir–O": 2.03}, "neighbours": {"Ir1 and Ir2": "6 O at 2.03 to 2.05 Å [IrO₆ octahedron, angles 79 to 101°]", "As1, As2 and As3": "4 O at 1.66 to 1.76 Å [AsO₄ tetrahedron, angles 98 to 123°]", "O1, O2, O3, O4, O5 and O6": "1 As at 1.66 to 1.67 Å and 1 Ir at 2.03 to 2.05 Å (As–O–Ir 119 to 126°)", "O7, O8 and O9": "2 As at 1.74 to 1.76 Å (124 to 130° apart)"}, "lowest_mixture_of_other_formulas": [{"formula": "As2O5", "space_group": "P2_12_12_1", "share_of_atoms": 0.538, "formation_energy_eV_per_atom": -1.209, "structure_is_from": "the Materials Project"}, {"formula": "AsO2", "space_group": "Pnma", "share_of_atoms": 0.231, "formation_energy_eV_per_atom": -1.238, "structure_is_from": "the Materials Project"}, {"formula": "IrO2", "space_group": "P4_2/mnm", "share_of_atoms": 0.231, "formation_energy_eV_per_atom": -0.949, "structure_is_from": "the Materials Project"}], "energy_above_that_mixture_meV_per_atom": 77}, "notes_on_the_results": {"notes": ["Through its 6 O, each Ir shares corners with 6 As. Through its 4 O, each As shares corners with 2 Ir and 2 As (As–O–As 124 to 130°).", "No moments survive from a start with parallel spins.", "The band gap is indirect, from the zone-boundary point k = (0.5, −0.5, 0.5) to Γ. The least direct gap lies at Γ. Here k is in the reciprocal axes of the conventional cell."]}, "run_times": {"relaxation_and_ground_state": ["The learned potential PET-MAD, first guess at the structure, which DFT may not use (26 atoms): 19 s on 4 vCPUs (AMD EPYC).", "r²SCAN single point, 2 runs (26 atoms): 10 s (24 k-points, spin-polarised) and 19 s (105 k-points) on 16 vCPUs (AMD EPYC).", "r²SCAN single point (26 atoms, 16 k-points): 16 s on 4 vCPUs (AMD EPYC).", "r²SCAN relaxation (26 atoms, 24 k-points, 6 steps): 15 s on 16 vCPUs (AMD EPYC).", "r²SCAN single point with band energies, 2 runs (26 atoms, 24 k-points): 16 s (bands at 108 k-points) and 17 s (bands at 52 k-points) on 16 vCPUs.", "r²SCAN+SOC single point with band energies, 2 runs (26 atoms, 16 k-points): 22 s (bands at 13 k-points) and 24 s (with a search for the band edges over many further k-points) on 16 vCPUs (AMD EPYC).", "Together these used 35 vCPU-minutes."]}}